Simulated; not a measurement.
{"film": "amorphous In–Ga oxide (In:Ga = 3:1)", "defect": "an oxygen vacancy", "method": "Plane-wave PAW DFT in VASP 6.6.1, with the potentials In_d, Ga_d_GW, Zn, O and H, at 450 eV, in a periodic amorphous cell of about 72 metal atoms, made self-consistent at the one k-point (¼, ¼, ¼). Each run begins with a rough one in PBEsol, which in a charged cell gives a BRMIX warning, as it starts from neutral atoms. Every run is a single point at a structure that r²SCAN relaxed in our DFT code, in a cell that a learned potential had quenched. A defect's structure is a minimum from a search about one site. It needn't be the lowest there, nor its charge the stable one. The cell has one defect for about 100 O, and a uniform background cancels any charge. Its O are matched to the perfect film's by the least movement, which also names any vacant site, and a distance from the defect is from the nearest of that site and its H. r²SCAN and LAK are meta-GGAs, and HSE06 is a screened hybrid. A shift is a core electron's binding energy, as XPS sees it, less its element's mean in the perfect cell. An initial-state shift has no hole, and is that of the depth of r²SCAN's 1s level, for the metals too. A shift with the hole comes from the cost in total energy of taking an electron from one atom's O 1s, In 3d, Ga 2p or Zn 2p shell and out of the cell, while the valence electrons relax, without spin, and the atoms and the other core electrons are held. That cost less the 1s level's depth is set against its mean over eight O, or two atoms of that metal, drawn at random from the perfect cell, and the difference is added to the initial-state shift. A defect's cell is aligned with the perfect one on the levels of the half of the atoms that lie furthest from the defect. The atoms described are any hydroxyl's O, the nearest metal to any H on metal and, where electrons are trapped, the nearby metal or pair of metals whose spheres gain most s electrons in r²SCAN. Beside an H, those must also match the metals that hold the electrons in our DFT code. If that leaves no O or no metal, the most changed one is added, which is that within 4 Å whose 1s level the defect moves most, up or down. In, Ga and Zn count as bonded to O within 2.65, 2.35 and 2.5 Å, and to H within 2.45, 2.2 and 2.25, and H to O within 1.3.", "film's_making": "The film is modelled by 8 cubic, periodic and stoichiometric cells of 180 atoms, with no surface and no hydrogen of their own. A learned potential cooled each from a melt, at 10 K/ps from 1,900 to 700 K, at no pressure. r²SCAN relaxed the cells to zero pressure, though a cube keeps a shear stress of about 1 GPa, and aged them: it put a vacancy (neutral, and +2) or a proton at each O, or a hydride beside each metal atom, relaxed, undid that and relaxed again, and kept any form that was over 0.04 eV lower with no O–O or metal–metal bond. A wider search can still find lower ones. A sputtered or ALD film isn't made so, and its structure may differ.", "known_errors": "An initial-state shift can have the wrong sign beside a defect: in our first 450 or so defects, r²SCAN's hole added 0.4 to 1.0 eV at a hydroxyl, and took 0.3 to 1.0 eV from a metal with trapped electrons, 0.2 ± 0.1 from a hydride's metal and 0.1 ± 0.2 from an O beside a vacancy. Beside a charged defect that was alone, with no free carriers, the shifts would be roughly 0.2 eV higher for each positive charge and lower for each negative one, which can be 100% of them, and that isn't added. The few drawn atoms leave the zero of the shifts with a hole unsure by about 0.04 eV, or 8% of a shift of 0.5 eV. In five defects' cells, a cutoff of 600 eV or four k-points moved r²SCAN's shifts by at most 0.01 eV, or 2% of their mean size. Between gases, such shifts were within about 5% of those of PySCF with all electrons, though each metal had only two or three gases. No larger cell was tried, and no second code has repeated a film.", "lab_check": "Against hydroxyls' measured O 1s shifts in eight crystalline hydroxides and oxyhydroxides, r²SCAN's were 14% (0.16 eV) off on average, mostly too small, which passes our bar of 25%. LAK's and HSE06's were 12% off. In amorphous InGaZnO₄, ZnGa₂O₄ and ZnAl₂O₄, seven separations of O 1s from a metal's line, less the same in that metal's own oxide, were 92% (0.23 eV) off in r²SCAN, which misses that bar, though the sources themselves scatter by 0.1 to 0.3 eV. The shifts of metal–metal bonds in GaSe and InSe had the right sign and were 33% too small, but are too few for a test. No shift at a vacancy or a hydride was checked.", "series": "XPS shifts: oxygen vacancies in amorphous In–Ga oxide (In:Ga = 3:1)", "cell": {"name": "cell 6, site 151", "atoms_with_no_defect": "In54 Ga18 O108", "side_Å": 13.28, "film's_density_g/cm³": 6.51}, "charge": "+2", "metals_about_the_vacant_site_in_the_perfect_film": "In2Ga", "atoms_within_4_Å_of_the_defect_or_described_below,_by_their_numbers_in_this_cell,_xyz_in_Å": "the vacant site: 0.00 0.00 0.00; O 155: -0.99 -1.51 1.23; In 33: -0.73 0.55 2.07; Ga 58: 0.39 -2.23 -0.15; O 114: 0.33 2.07 1.10; In 30: -1.16 0.99 -1.85; O 80: 0.60 2.02 -1.75; O 84: 1.79 -1.96 1.00; O 120: -1.26 -2.40 -1.21; O 79: -3.00 0.07 -1.06; Ga 61: 1.60 2.77 -0.33; O 107: 1.50 -2.36 -1.85; O 148: -0.31 -0.34 -3.32; O 100: 1.46 0.68 2.97; In 16: -2.92 -1.79 0.03; In 9: 2.91 -0.44 1.87; O 76: -2.64 1.36 1.82; O 159: -2.05 2.81 -0.84; Ga 70: 1.54 2.57 2.52; O 158: -1.23 -0.64 3.75; Ga 62: -1.21 -2.32 3.02", "about_this_form": ["The perfect film here is a lower form of the cell, to which the search for this defect led, though the drawn atoms are the first form's.", "The film doesn't go back once this defect is undone, so its changes include a lasting rearrangement."], "atoms": [{"line": "O 1s of atom 155", "is": "the most changed O within 4 Å", "neighbours_(and_how_many_O_each_metal_has)": "Ga at 1.98 Å (4 O), Ga at 2.08 Å (5 O), In at 2.24 Å (5 O), In at 2.29 Å (5 O)", "from_the_defect_Å": 2.19, "in_the_perfect_film": "Ga at 1.86 Å (4 O), Ga at 2.09 Å (6 O), In at 2.19 Å (6 O), In at 2.40 Å (6 O)", "moved_from_there_Å": 0.45, "initial-state_shift_in_r²SCAN_eV": 0.68, "of_which_the_change_from_the_perfect_film_eV": 0.86, "shift_with_the_hole_eV": {"r²SCAN": 0.59, "LAK": 0.6, "HSE06": 0.61}}, {"line": "In 3d of atom 30", "is": "the most changed metal within 4 Å", "neighbours": "O at 2.04, 2.15, 2.17, 2.21 and 2.27 Å; nearest metal Ga at 2.97 Å", "from_the_defect_Å": 2.4, "in_the_perfect_film": "O at 2.09, 2.11, 2.18, 2.31, 2.31 and 2.40 Å; nearest metal Ga at 3.14 Å", "moved_from_there_Å": 0.32, "initial-state_shift_in_r²SCAN_eV": 0.69, "of_which_the_change_from_the_perfect_film_eV": 0.59, "shift_with_the_hole_eV": {"r²SCAN": 0.64, "LAK": 0.66, "HSE06": 0.67}}], "other_atoms_within_4_Å": {"columns": "the atom (and its neighbours), its distance from the defect in Å, its initial-state shift in r²SCAN, and the change in that from the perfect film, in eV", "rows": ["In 33 (5 O, was 6 O) 2.26 0.53 0.49", "Ga 58 (5 O, was 6 O) 2.27 0.26 0.53", "O 114 (InGa2, was In2Ga) 2.36 -0.20 0.37", "O 80 (In2Ga) 2.74 -0.07 0.11", "O 84 (In2Ga) 2.84 -0.20 0.20", "O 120 (In3Ga) 2.97 0.48 0.44", "O 79 (In3Ga) 3.18 0.87 0.36", "Ga 61 (5 O, was 4 O) 3.21 -0.34 -0.29", "O 107 (In3Ga) 3.35 0.20 0.22", "O 148 (In2Ga) 3.35 0.02 0.23", "O 100 (In2Ga2) 3.38 0.69 0.18", "In 16 (5 O, was 6 O) 3.42 0.55 0.30", "In 9 (5 O) 3.48 0.10 0.04", "O 76 (In3, was In4) 3.48 -0.13 -0.17", "O 159 (In4) 3.58 -0.01 0.20", "Ga 70 (5 O) 3.92 0.16 0.01", "O 158 (In2Ga) 4.00 0.04 0.12", "Ga 62 (4 O) 4.00 0.29 0.42"]}, "initial-state_shifts_in_r²SCAN_of_the_cell's_107_O": {"mean_change_from_the_perfect_film_of_the_12_within_4_Å_eV": 0.26, "greatest_eV": {"here": 0.87, "at_the_same_sites_in_the_perfect_film": 0.74}, "number_over_+0.8_eV": {"here": 2, "at_the_same_sites_in_the_perfect_film": 0}}, "rough_addition_to_the_shifts_beside_the_defect_if_it_were_alone,_with_no_background_or_free_carriers,_as_a_point_charge_in_the_film's_calculated_static_permittivity_eV": 0.34, "mean_seconds_for_one_hole_on_16_vCPUs,_with_the_last_two_starting_from_r²SCAN's_orbitals": {"the start in PBEsol": 271, "r²SCAN": 442, "LAK": 616, "HSE06": 2433}, "run_times": ["r²SCAN ground state, with core levels and field gradients, in VASP, 2 runs (179 to 180 atoms): 493 to 709 s each on 16 vCPUs (AMD EPYC, Intel Xeon).", "single points with a core hole in r²SCAN, then LAK, then HSE06, in VASP, 2 runs (179 atoms): 3,688 to 3,841 s each on 16 vCPUs (Intel Xeon).", "LAK ground state, with core levels and field gradients, in VASP (179 atoms): 802 s on 16 vCPUs (Intel Xeon).", "HSE06 ground state, with core levels and field gradients, in VASP (179 atoms): 3,277 s on 16 vCPUs (AMD EPYC)."]}